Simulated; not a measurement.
{"formula": "CoP4O11", "space_group": "P2_1/c", "property": "magnetic ordering temperature, exchange couplings and magnons", "method": {"name": "r²SCAN+U (U = 2.3 eV on Co) fit to collinear orders' energies, with a classical Monte Carlo", "program": "The DFT code and UppASD 6.0.2", "known_error": "On oxides and fluorides with a U it was mostly too low, and came within a quarter of the measured ordering temperature for 7 of 9 in our first test but only 1 of 11 in a second, where it gave 0.1 to 2 times the measured one, and it was far too high for a ferromagnetic iodide."}, "notes": ["These values belong to the calculated collinear order, which may well not be the real one, and another order would have others.", "The couplings are from the energies of collinear orders, with the relaxed crystal held. 14 runs were made, in cells of up to 128 atoms. The k-meshes have 8 to 15 points.", "The model leaves out anisotropy, which can hold a collinear order against a small gain.", "The Curie–Weiss temperature is much rougher than an ordering temperature, and can have the wrong sign where couplings compete.", "A coupling's neighbours are the number of such pairs that an atom of its first site has, on average.", "With the same couplings, quantum spins S would have mean-field and Curie–Weiss temperatures (S + 1)/S times as large as these classical ones.", "With a U the couplings and magnons may still be too strong. Classical spins order too low, which can hide that in the temperature.", "The remaining notes are on the crystal's structure and ground state.", "In our tests on oxides, the gap in r²SCAN with a U missed measured ones by 0.5 eV on average, and was about as often too wide as too narrow.", "r²SCAN+U can choose the wrong magnetic order, or give one to a crystal that really has none."], "caution": "Some of these results are doubtful; see the notes after them.", "structure": {"cell": {"a": 5.374, "b": 22.308, "c": 7.461, "beta": 110.2}, "sites": [["Co", "4e", 0.0044, 0.1141, 0.3707], ["P", "4e", 0.3077, 0.072, 0.8118], ["P", "4e", 0.3219, 0.6783, 0.5522], ["P", "4e", 0.3957, 0.6955, 0.9654], ["P", "4e", 0.4019, 0.0355, 0.2061], ["O", "4e", 0.0733, 0.076, 0.6396], ["O", "4e", 0.0862, 0.655, 0.4031], ["O", "4e", 0.1914, 0.6825, 0.0499], ["O", "4e", 0.2192, 0.0454, 0.3108], ["O", "4e", 0.2324, 0.0451, 0.9793], ["O", "4e", 0.2538, 0.6943, 0.7337], ["O", "4e", 0.3409, 0.5658, 0.2524], ["O", "4e", 0.3519, 0.1632, 0.4856], ["O", "4e", 0.4289, 0.1357, 0.8837], ["O", "4e", 0.4473, 0.5369, 0.7036], ["O", "4e", 0.462, 0.7334, 0.4974]], "relaxed_in": "r²SCAN+U (U = 2.3 eV on Co)", "starting_structure": "a measured one from the Crystallography Open Database"}, "values": {"curie_temperature_K": null, "mean_field_temperature_K": null, "curie_weiss_temperature_K": -2.0, "model_keeps_the_order": false, "magnon_bandwidth_meV": null, "mean_spins_with_what_they_induce_μB": {"Co": 3.0}, "chief_couplings": [{"pair": "Co–Co", "distance_Å": 5.37, "neighbours": 2, "J_meV": -0.18}, {"pair": "Co–Co", "distance_Å": 5.45, "neighbours": 1, "J_meV": 0.0}, {"pair": "Co–Co", "distance_Å": 7.12, "neighbours": 2, "J_meV": 0.0}, {"pair": "Co–Co", "distance_Å": 7.14, "neighbours": 1, "J_meV": 0.0}, {"pair": "Co–Co", "distance_Å": 7.46, "neighbours": 2, "J_meV": -0.01}, {"pair": "Co–Co", "distance_Å": 7.54, "neighbours": 2, "J_meV": -0.07}]}, "ground_state": {"method": "r²SCAN+U", "program": "dft", "energy_above_hull_meV_per_atom": 0, "magnetic_order": "ferromagnetic", "kind_of_order_is_decided_in_this_method": false}, "notes_on_the_results": {"notes": ["They are fitted to E = −Σ J e·e over pairs of unit vectors, so a positive J favours parallel spins. There are 7 couplings, out to 7.5 Å, which take in those of longer bonds. Of the couplings, 1 is too small to tell from none, and taken as none. The fit misses the energies by 0.00 meV per spin, where those energies span 0.50 meV per spin. One of the orders lies 0.50 meV per spin below the calculated order.", "All of one atom's couplings add up to: Co −0.51 meV.", "Cooled in UppASD, the model ends in another collinear order, 0.49 meV per spin below this order. In that state the Co–Co pairs at 5.37 Å that are parallel in this order have a mean cosine of −1.00, and the Co–Co pairs at 7.54 Å that are parallel in this order have a mean cosine of −1.00.", "In a classical Monte Carlo (UppASD) the cooled state orders at 0.88 K, against 1.8 K in mean field. Since that state isn't the collinear order that was calculated, neither of its temperatures is given as a value. In one direction its order has next to no stiffness, since its layers or chains are hardly coupled or since couplings cancel, and a lone layer or chain of such spins never quite orders. So the Monte Carlo's figure is only an estimate: the temperature at which the order spreads across the finite sample that was simulated, or across one of its layers. Whether and where the real crystal orders would depend on its anisotropy and on quantum fluctuations, which are left out.", "The remaining notes are on the crystal's structure and ground state.", "The magnetic order is undecided, since the lowest states are too close to rank with confidence.", "The gap depends on the order: in r²SCAN+U and on the same k-points, another state, with opposed spins and no net moment, has a gap that is 0.14 eV wider."]}, "run_times": {"this_property": ["r²SCAN+U single point, 14 runs (spin-polarised): from 20 s (64 atoms, 15 k-points) to 73 s (128 atoms, 9 k-points) on 16 vCPUs (AMD EPYC), summing to 12 min.", "UppASD, classical Heisenberg Monte Carlo temperature scan with the model's ground state (4 spins and 20 couplings per cell, supercells of some thousands of spins): 32 s on 16 vCPUs (Intel Xeon).", "Together these used 3.4 vCPU-hours."]}}